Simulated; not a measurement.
{"formula": "Si3N4", "space_group": "P6_3/m", "property": "point defect", "of": {"defect": "Bi on Si's site"}, "method": {"name": "DD-RSH-CAM supercell at one k-point, with the atoms relaxed from where r²SCAN left them after a search in PBEsol, and corrected for its size, with r²SCAN's changes of energy in a larger supercell of 168 atoms", "program": "VASP 6.6.1, with our DFT code for the band gap and the permittivities, and pydefect 0.10.1 for the correction", "known_error": "This sort of defect wasn't checked systematically, but donors' levels deeper than 0.1 eV were 0.4 eV from measured ones on average, and anion vacancies' 0.2 eV; those tests had no larger supercell and no relaxation in the hybrid. This method failed a later check on impurities of many sorts, though it would have passed without the cases in Ge. It missed 6 of 24 measured levels, and we allowed at most a fifth. With each missed one put at a band edge, it was off by 19% of the gap on average, and a guess of mid-gap by 28%. That leaves out 82 more, which it hadn't settled or hadn't been run for. Of the 17 in hosts other than Ge it missed 3, and was off by 14%, against that guess's 25%."}, "notes": ["Spin–orbit coupling is left out, and could move a level in the 6p shell of Bi by half an eV or more, though hardly one in its 6s shell.", "The remaining notes are on the crystal's structure and ground state.", "The gap in r²SCAN is typically 20 to 30% too narrow, by our tests."], "caution": "Some of these results are doubtful; see the notes after them.", "structure": {"cell": {"a": 7.606, "c": 2.906}, "sites": [["Si", "6h", 0.1755, 0.4061, 0.25], ["N", "2c", "1/3", "2/3", 0.25], ["N", "6h", 0.3303, 0.2991, 0.25]], "relaxed_in": "r²SCAN", "starting_structure": "a measured one from the Crystallography Open Database"}, "values": {"host_band_gap_eV": 6.92, "stable_charges": [1, -1, -2, -3], "further_charges_may_be_stable": true, "transition_levels": [{"charges": "+1/-1", "above_valence_band_eV": 2.73, "below_conduction_band_eV": 4.19}, {"charges": "-1/-2", "above_valence_band_eV": 5.55, "below_conduction_band_eV": 1.37}, {"charges": "-2/-3", "above_valence_band_eV": 5.9, "below_conduction_band_eV": 1.02}]}, "ground_state": {"method": "r²SCAN", "program": "our DFT code", "energy_above_hull_meV_per_atom": 0, "magnetic_order": "none"}, "notes_on_the_results": {"notes": ["Charges from +1 to −3 were calculated, in a supercell of 84 atoms whose images lie 9.6 Å apart. There, at one mean-value k-point, away from Γ, VASP relaxed 24 defect structures with PBEsol, and then, with r²SCAN, the best at each charge that the defect held. A relaxation stops, often at its first step in the second functional, once it is predicted to gain under 4 meV more in the first or 8 meV in the second, and that gain is counted. One that runs out of steps may have up to 50 meV left. The size correction (after Kumagai and Oba) uses a static permittivity of 7.7.", "VASP then relaxed the perfect cell and five of the defect's structures in DD-RSH-CAM, on the same lattice. The perfect cell's atoms moved by up to 0.01 Å, which gained 0.00 eV, and the defect's structures were given the same moves beforehand. The valence-band top is the perfect cell's highest level, moved by r²SCAN's step from its k-point to the true top. The gap of 6.92 eV is DD-RSH-CAM's by our DFT code on r²SCAN's structure, plus the 0.01 eV by which relaxing widened it at the cell's k-point. DD-RSH-CAM's share of exact exchange falls from 100% at short range to 25% at long range, which is the inverse of the crystal's electronic permittivity, and is half way between at 0.3 Å.", "With r²SCAN, VASP also relaxed the states that are stable or nearly so in a larger supercell, of 168 atoms whose images lie 13.2 Å apart, and corrected them likewise. That changed their energies by −0.05 eV at +1, +0.02 eV at 0, +0.02 eV at −1, −0.01 eV at −2 and +0.15 eV at −3. DD-RSH-CAM wasn't run in that cell, and its energies at those charges are given the same changes. A still larger cell might move a level by up to as much again, either way.", "As the Fermi level rises through the gap, the defect's charge goes from +1 to −1, then −2, then −3. (+1/−1) lies 2.73 eV above the valence-band top and 4.19 eV below the conduction-band bottom. It takes more than one electron at once, but there the charge 0 lies 0.08 eV higher, so near that a negative U isn't shown. (−1/−2) lies 5.55 eV above the valence-band top and 1.37 eV below the conduction-band bottom. (−2/−3) lies 5.90 eV above the valence-band top and 1.02 eV below the conduction-band bottom.", "Counting from the valence-band top, the study from r²SCAN's energies, in HSE06's gap of 5.8 eV, has (+1/0) at 1.86 eV; (0/−1) at 1.91 eV; (−1/−2) at 4.84 eV; (−2/−3) at 5.24 eV. That puts (+1/0) 3.91 eV, (0/−1) 3.86 eV, (−1/−2) 0.93 eV and (−2/−3) 0.53 eV below HSE06's conduction-band bottom.", "At a charge of +1, it has 4 N at 2.01 Å, where Si had 4 N at 1.73 Å. At a charge of −1, it has 4 N at 2.13 to 2.54 Å, where Si had 4 N at 1.73 Å (of which 1 N is now 3.64 Å away), and lies 1.8 Å off the site. At a charge of −2, with one unpaired electron and 64% of the atoms' spin on one Bi, it has 4 N at 2.16 to 2.54 Å, where Si had 4 N at 1.73 Å (of which 1 N is now 3.85 Å away), and lies 2.0 Å off the site. At a charge of −3, it has 3 N at 2.21 to 2.56 Å, where Si had 4 N at 1.73 Å (of which 2 N are now 3.09 to 3.92 Å away), and lies 2.1 Å off the site, and one N atom has moved 0.8 Å away from the defect's site.", "The defect's own relaxation in DD-RSH-CAM gained 0.05 eV at +1, 0.03 eV at 0, 0.03 eV at −1, 0.02 eV at −2 and 0.03 eV at −3.", "The following capture's numbers are only for information, and aren't settled, since one of its two states isn't counted as stable. At a charge of +1 the defect can capture an electron from the conduction-band bottom, which frees 4.11 eV. The atoms then rearrange, by 25.9 amu^½ Å in mass-weighted distance, and give 1.11 eV to phonons, so the emission peaks at 3.00 eV. Of that relaxation, 0.24 eV is the correction for the cell's size, mostly for the ions' polarisation beyond it. The motion and its forces are only those within the cell. An atom moves by 1.5 Å or more, so that distance is too long if a like site lies nearer. By the forces that set off that motion, the phonons' mean energy is 98 meV, and so the Huang–Rhys factor is 11. That makes the band 0.78 eV wide at half its height in the cold, and 0.79 eV at 300 K. The two states' parabolas cross 2.0 eV up, which is the classical barrier to capture without light. Any error in DD-RSH-CAM's gap passes into these energies. This capture is at the level (+1/0), 2.81 eV above the valence-band top and 4.11 eV below the conduction-band bottom. That isn't among the levels above, since the state at a charge of 0 misses being stable by 0.08 eV where it comes nearest. In that state, with one unpaired electron and 76% of the atoms' spin on one N, it has 4 N at 2.13 to 2.53 Å, where Si had 4 N at 1.73 Å (of which 1 N is now 3.68 Å away), and lies 1.9 Å off the site.", "At a charge of −2 and −3 it has moved so far that it is really an interstitial beside a vacancy. Only the nearest neighbours are listed, so longer bonds may be left out.", "The functionals r²SCAN, HSE06 and DD-RSH-CAM agree that this defect can turn positive (a donor level) or negative (an acceptor level), but not on its charges: in r²SCAN it is stable at a charge of +1, 0, −1, −2 and −3; in HSE06 and DD-RSH-CAM at +1, −1, −2 and −3. A level counts here however deep it is, and needn't dope the crystal. Further charges may be stable in DD-RSH-CAM. Of the levels that can be compared, (−2/−3) differs most: r²SCAN, HSE06 and DD-RSH-CAM put it 91%, 89% and 85% of the way up their gaps, and differ by 6% of the gap. These results aren't independent: each hybrid starts from r²SCAN's structures and spins and tries no other charge, and r²SCAN takes HSE06's band edges.", "Across a series of dopants on Si's site in this crystal, r²SCAN, HSE06 and DD-RSH-CAM mostly agree on the trend of the levels that all three give as values. Among 17 dopants, 121 pairs of those levels have the same charges and lie at least 5% of the gap apart in some functional, and all three put 120 of these pairs in the same order. That leaves out any level that one of them doesn't settle, on which they may agree less. On whether a dopant can turn positive, negative, both or neither anywhere in the gap, they agree for 11 of the 12 whose stable charges all three give."]}, "run_times": {"this_property": ["Our DFT code, r²SCAN DFPT permittivity and Born charges with their ground state (14 atoms, 72 k-points, further k-points of its own for the field's response): 6 s on 16 vCPUs (Intel Xeon).", "Our DFT code, RPA@r²SCAN dielectric matrix at one q-point with its ground state (14 atoms, 3 k-points, 1,307 empty bands, 150 eV screening cutoff): 10 s on 16 vCPUs (AMD EPYC).", "Our DFT code, DD-RSH-CAM single point (14 atoms, 63 k-points): 14 s on 16 vCPUs (AMD EPYC).", "Our DFT code, DD-RSH-CAM's screened stand-in single point with band energies (14 atoms, 63 k-points, bands at 6 k-points): 41 s on 16 vCPUs (AMD EPYC).", "Our DFT code, r²SCAN single point (14 atoms, 72 k-points): 5 s on 4 vCPUs (AMD EPYC).", "Our DFT code, HSE06 single point with band energies (14 atoms, 63 k-points, bands at 6 k-points): 34 s on 16 vCPUs (AMD EPYC).", "Our DFT code, r²SCAN single point with band energies (14 atoms, 160 k-points, bands at 4 k-points): 6 s on 4 vCPUs (AMD EPYC).", "Our DFT code, r²SCAN DFPT Γ-point phonons, permittivity and Born charges with their ground state (14 atoms, 72 k-points, further k-points of its own for the field's response): 18 s on 16 vCPUs (AMD EPYC).", "pydefect, finite-size charge corrections, 34 runs: 2 to 3 s each on 4 vCPUs (AMD EPYC), summing to 97 s.", "Its runs, timed or not, include those on the perfect crystal, and the semilocal search for the defect's structures."]}}